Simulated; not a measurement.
{"title": "Diffusion of B through TaC, as an interstitial", "series": ["B in conducting carbides, between the sites", "Light impurities in TaC, between the sites"], "method": "Plane-wave PAW DFT in VASP 6.6.1, in a neutral periodic cell of the ideal crystal, of fixed size, with no spin–orbit coupling. The supercells have no spin, though PBEsol tested the guest's main structures for a moment. The learned potentials PET-OMat-S 1.0 and PET-MAD-S 1.6 proposed structures and shaped the optimiser's steps, and give none of the values. r²SCAN relaxed them with quicker settings: a coarse 2×2×2 k-mesh, a smearing of 0.2 eV, a cutoff of 400 eV, and softer PAW datasets, some with fewer semicore shells. Those also gave the guest's force constants, by central differences with the host held still. Its final energies are single points at 500 eV, with the recommended or harder datasets, on a 5×5×5 mesh in the coarse mesh's density (Harris's energy), extrapolated from a smearing of 0.1 eV to none. For those each structure was given any symmetry that it had within 0.1 Å, and stretched to those datasets' lattice, which was relaxed at 800 eV. r²SCAN+rVV10, PBEsol and RPBE gave single points at those structures on the coarse mesh, stretched to each one's own lattice (for r²SCAN+rVV10 only to first order, by the pressure), and take r²SCAN's correction for the mesh and its force constants. Each relaxed its own gases and elements.", "search": "Between them the potentials found 17 forms and tried 85 paths. r²SCAN's runs on those that could matter numbered 9 for single points, 2 for relaxations and 1 for searches for saddles. Each new saddle that converged was followed down to its ends. Twenty random cases were searched again, harder and from another seed but with the same potentials. They gave no path that was over 0.02 eV (1%) lower. The guest may push out a host atom that stays near, but the crystal has no other defect. In a real film, grain boundaries are often much faster than the lattice.", "definitions": "A migration barrier is the highest saddle of the lowest path found on which the guest can travel without end in those directions, over its lowest form. Directions are on the conventional cell's three axes. The diffusivity is a lone interstitial's, from harmonic transition-state theory for each hop found, summed over the crystal's network of them. It counts only the guest's own vibrations, and leaves out the host's, tunnelling, recrossing, expansion, melting and changes of phase. The theory fails where a barrier is under a few kT, and an error of 0.1 eV is 0.75 decades at 400 °C. The activation energy and D₀ are those of the tangent to ln D against 1/kT. The permeability is the interstitials' steady flux times a film's thickness, with 1 bar of each named gas on one side and no guest on the other. It assumes a dilute solution, surfaces in equilibrium with the gases, and that no compound of the guest forms, so under a reactive gas it's only a coefficient, to be scaled down to the guest's real activity. A relaxation volume is the defect's swelling of the crystal at a fixed shape: the rise in the cell's pressure times its volume, over the bulk modulus for an even scaling of the perfect crystal. A free crystal's can differ much where the crystal is anisotropic or its atoms shift under pressure, and a small one even in sign. The strain energy is roughly what the even swelling would release, and hasn't been taken off.", "known_errors": "The main method was set against measurements of B, C, N or O in compounds: 1 of its activation energies was off by 8% (0.17 eV too high). That had too few cases for a verdict. Any other quantity here is unchecked. In tests, a still finer mesh moved barriers by up to 0.04 eV (3%) in eight cases, harder datasets at 600 eV by up to 0.01 eV (1%) in six, and a self-consistent density by as much in five. The fine mesh's own correction can be 0.2 eV (about 10%), so the path that the coarse one chose may not be quite the lowest. The cell's size wasn't tested. Relaxation volumes come from the coarse mesh, and were up to 12% off for five interstitials, and probably about 20% for copper's vacancy, though one doubtful test gave 50%. A hop that seemed to lie well under the highest had only one single point, which can miss its top.", "host": {"name": "TaC", "structure": "rock salt", "space_group": "Fm-3m (225)", "r²SCAN lattice constants, Å": [4.467, 4.467, 4.467], "r²SCAN bulk modulus, under a uniform stretch with no relaxation, GPa": 339, "supercell": "128 sites, about 13 Å or more from their images", "formation energy, eV per atom": {"r²SCAN": -0.72, "r²SCAN+rVV10": -0.72, "PBEsol": -0.67, "RPBE": -0.64}, "r²SCAN mean Bader charges, e": {"Ta": 1.94, "C": -1.94}}, "traps": "In r²SCAN, the C vacancy binds this guest by 4.57 eV. In r²SCAN, the Ta vacancy binds this guest by 3.18 eV. With vacancies in equilibrium, r²SCAN has at most about 10^-29 of the guests as interstitials at 400 °C. So a measured diffusivity would be that much lower, unless the guest moves faster with vacancies, which wasn't calculated. Such traps lower the effective diffusivity, but not the steady permeation by interstitials.", "values": {"migration barrier in all three dimensions, eV": {"static": {"r²SCAN": 1.28, "r²SCAN+rVV10": 1.31, "PBEsol": 1.53, "RPBE": 1.31}, "with zero-point energies": {"r²SCAN": 1.27, "r²SCAN+rVV10": 1.3, "PBEsol": 1.52, "RPBE": 1.3}}, "agreement": "r²SCAN, r²SCAN+rVV10, PBEsol and RPBE put the lowest static barrier from 1.28 to 1.53 eV, a spread of 20% of r²SCAN's value.", "diffusivity": {"log₁₀ D, with D in m²/s": {"100 °C": {"r²SCAN": -24.3, "r²SCAN+rVV10": -24.7, "PBEsol": -27.7, "RPBE": -24.7}, "400 °C": {"r²SCAN": -16.5, "r²SCAN+rVV10": -16.7, "PBEsol": -18.4, "RPBE": -16.7}, "800 °C": {"r²SCAN": -12.9, "r²SCAN+rVV10": -13.1, "PBEsol": -14.1, "RPBE": -13.1}}, "activation energy at 400 °C, eV": {"r²SCAN": 1.29, "r²SCAN+rVV10": 1.32, "PBEsol": 1.54, "RPBE": 1.32}, "log₁₀ D₀ at 400 °C, with D₀ in m²/s": {"r²SCAN": -6.9, "r²SCAN+rVV10": -6.9, "PBEsol": -6.9, "RPBE": -6.9}}, "log₁₀ of the permeability, in atoms m⁻¹ s⁻¹": {"under B₂H₆ and H₂": {"100 °C": {"r²SCAN": -42.7, "r²SCAN+rVV10": -42.1, "PBEsol": -41.2, "RPBE": -40.3}, "400 °C": {"r²SCAN": -11.4, "r²SCAN+rVV10": -11.0, "PBEsol": -10.5, "RPBE": -10.0}, "800 °C": {"r²SCAN": 3.3, "r²SCAN+rVV10": 3.5, "PBEsol": 3.8, "RPBE": 4.1}}}}, "the lowest form, in r²SCAN": {"form": "The guest lies 1.62 Å from the nearest site, which is one of Ta.", "guest's nearest atoms' distances, Å": {"C": [1.66, 1.66, 1.66], "Ta": [2.08]}, "guest's Bader charge, e": 0.95, "guest's Bader volume, Å³": 3.8, "quanta of the guest's vibrations, meV": [84, 84, 96], "relaxation volume, Å³": 7.3, "strain energy of the fixed cell, eV": 0.04, "atoms around the guest (x y z from it, Å)": "C -0.86 -1.13 -0.86; C -0.86 0.86 1.13; C 1.13 0.86 -0.86; Ta -1.20 1.20 -1.20; Ta -1.00 -1.43 1.43; Ta 1.43 -1.43 -1.00; Ta 1.43 1.00 1.43; C 1.34 -1.34 1.34"}, "the highest saddle for travel in all three dimensions, in r²SCAN": {"on a hop in which": "the guest moves 1.87 Å", "form": "The guest lies 1.58 Å from the nearest site, which is one of C.", "guest's nearest atoms' distances, Å": {"C": [1.49, 1.49]}, "guest's Bader charge, e": 1.03, "guest's Bader volume, Å³": 4.0, "quanta of the guest's vibrations across the path, meV": [123, 133], "relaxation volume, Å³": 10.2, "strain energy of the fixed cell, eV": 0.08, "atoms around the guest (x y z from it, Å)": "C -1.05 0.00 1.05; C 1.05 0.00 -1.05; Ta -1.43 0.00 -1.43; Ta 1.43 0.00 1.43; C -1.15 -2.23 -1.15; C 1.15 -2.23 1.15; C 1.15 2.23 1.15; C -1.15 2.23 -1.15; Ta -1.11 -2.30 1.11; Ta -1.11 2.30 1.11; Ta 1.11 -2.30 -1.11; Ta 1.11 2.30 -1.11"}, "path": {"about": "These hops can be repeated without end, with any steps between forms that differ by under 0.35 Å, which are taken to have no barrier and aren't listed. Energies here are r²SCAN's with the quicker settings, which can be 0.1 eV or more off, over form A, which is the lowest. A form with no energy wasn't fully relaxed in DFT, and its shape may be a learned potential's.", "forms": {"A": {"energy, eV": 0.0, "form": "The guest lies 1.62 Å from the nearest site, which is one of Ta.", "guest's nearest atoms' distances, Å": {"C": [1.66, 1.66, 1.66], "Ta": [2.08]}}}, "hops": [{"from": "A", "to": "A", "in which": "the guest moves 1.87 Å", "top, eV": 1.22}]}, "run_times": ["a perfect crystal, relaxed in r²SCAN in VASP, 5 runs (1 to 12 atoms): 60 to 417 s each on 32 vCPUs (AMD EPYC, Intel Xeon).", "a perfect crystal, relaxed in PBEsol in VASP, 4 runs (1 to 12 atoms): 45 to 209 s each on 32 vCPUs (AMD EPYC, Intel Xeon).", "a perfect crystal, relaxed in RPBE in VASP, 4 runs (1 to 12 atoms): 35 to 324 s each on 32 vCPUs (AMD EPYC, Intel Xeon).", "a perfect crystal, relaxed in r²SCAN+rVV10 in VASP, 4 runs (1 to 12 atoms): 43 to 400 s each on 32 vCPUs (AMD EPYC, Intel Xeon).", "a reference gas, relaxed in r²SCAN in VASP, with its vibrations, 2 runs (2 to 8 atoms): 197 to 926 s each on 16 vCPUs (AMD EPYC).", "a reference gas, relaxed in PBEsol in VASP, with its vibrations, 2 runs (2 to 8 atoms): 195 to 347 s each on 16 vCPUs (AMD EPYC).", "a reference gas, relaxed in RPBE in VASP, with its vibrations, 2 runs (2 to 8 atoms): 90 to 338 s each on 16 vCPUs (AMD EPYC).", "a reference gas, relaxed in r²SCAN+rVV10 in VASP, with its vibrations, 2 runs (2 to 8 atoms): 550 to 2,376 s each on 16 vCPUs (AMD EPYC).", "single points in r²SCAN and r²SCAN+rVV10 in VASP, with Bader charges by critic2, and r²SCAN's levels on the fine mesh, 3 runs (128 to 129 atoms): 3,538 to 4,773 s each on 32 vCPUs (AMD EPYC, Intel Xeon).", "a PBEsol single point in VASP, on the coarse mesh, 3 runs (128 to 129 atoms): 798 to 1,613 s each on 16 vCPUs (AMD EPYC).", "a RPBE single point in VASP, on the coarse mesh, 3 runs (128 to 129 atoms): 941 to 1,470 s each on 16 vCPUs (AMD EPYC, Intel Xeon).", "a search for forms and paths with the learned potential PET-OMat-S 1.0, which only proposes structures (129 atoms): 611 s on 8 vCPUs (AMD EPYC).", "a search for forms and paths with the learned potential PET-MAD-S 1.6, which only proposes structures (129 atoms): 1,036 s on 8 vCPUs (AMD EPYC).", "the choice of the next runs, with any further paths from the learned potential PET-OMat-S 1.0, 4 runs: 2 to 3 s each on 4 vCPUs (AMD EPYC).", "a r²SCAN single point in VASP, to screen a proposed structure, 9 runs (129 atoms): 615 to 1,174 s each on 16 vCPUs (AMD EPYC, Intel Xeon).", "a r²SCAN relaxation in VASP, with the guest's force constants, 2 runs (129 atoms): 2,043 to 3,169 s each on 32 vCPUs (AMD EPYC, Intel Xeon).", "a r²SCAN search for a saddle in VASP, with the guest's force constants and a descent to its ends (129 atoms): 3,501 s on 32 vCPUs (AMD EPYC).", "PBEsol single points in VASP, with and without spin, 2 runs (129 atoms): 1,530 to 1,660 s each on 16 vCPUs (AMD EPYC)."]}